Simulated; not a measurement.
{"material": "ZrO2 with Si on 6.25% of the cation sites, stress-free", "wanted": "its permittivity, stiffness and piezoelectric constants", "series": ["Fluorite oxides with 2 Si on cation sites, in a cell of 32 formula units, stress-free: the host changes", "ZrO2 with n Si on cation sites, in a cell of 32 formula units, stress-free: the number n changes", "ZrO2 with 2 X on cation sites, in a cell of 32 formula units, stress-free: the element X changes", "ZrO2 with 2 Si on cation sites, in a cell of 32 formula units, stress-free: the dopants' arrangement changes"], "method": "Plane-wave PAW DFT in our DFT code, at 0 K, in a neutral periodic cell of 32 formula units, Zr30Si2O64, with a smooth cutoff centred at 570 eV (510 in HSE06). Structures were searched with the learned potential PET-MAD, and relaxed on the forces of r²SCAN+rVV10. The cations are in one fixed quasi-random arrangement. The search for the tetragonal phase leans against forms in which Hf and Zr lose their eighth bond, so such a form can lie lower. The cell's edges are relaxed and its angles held, but for the monoclinic one. Values in r²SCAN, PBEsol, LDA and HSE06 are each relaxed again in that functional, on its own lattice. Gaps are between the last filled and the first empty level on four k-points that include Γ, after a search for lower electronic states. Optical permittivities and Born charges are by perturbation theory, on k-points that our DFT code refines. The ions' harmonic response, the stiffness and the Berry phases are by finite differences on the k-point (¼, ¼, ¼), and in HSE06 on those four points.", "definitions": "Permittivities are relative and at fixed strain, stiffnesses are at fixed field, and piezoelectric constants are the proper ones. All are those of one domain, with no part from moving walls, hopping defects or a change of phase. Axes 1, 2 and 3 are x, y and z, which lie along or near each cell's a, b and c. In the polar phase a is the long axis, and c points along the polarisation as counted from the fluorite structure. The tetragonal phase has a cell like the fluorite's, and its fourfold axis is that of its largest shift, which is usually a. d33f is along c, with the plane across it clamped. A mean is a third of the trace. The effective polar frequency is that at which one vibration with all the Born charges' strength would give the ions' part of the permittivity. The shifts are means along axis 3, for a field or a strain along it, and linearity is tested only there. Coordinations are Hoppe's effective ones.", "known_errors": ["Mean errors of r²SCAN+rVV10 against measurements at room temperature, with marks that were set beforehand: monoclinic and polar fluorites' static permittivity, 17% on 4 values (mark 25%); bulk yttria-stabilised zirconia's static permittivity, 21% on 4 values (mark 20%) and 44% on 1 change with doping, which misses; doped tetragonal and cubic films' static permittivity, 41% on 6 values (mark 25%), which misses; yttria-stabilised zirconia's optical permittivity, 9% on 1 value (mark 10%).", "For HfO2 and its alloys alone, the sizes were off by these amounts: static permittivity −31 to +145% (8 values).", "For ZrO2 and its alloys alone, the sizes were off by these amounts: static permittivity −11 to +27% (6 values); optical permittivity +9% (1 value).", "Laboratories differ by up to about half on these permittivities. Stiffnesses, piezoelectric constants, strained films and uncompensated vacancies weren't checked against measurements.", "Against denser k-meshes, in one or two doped cells, the semilocal permittivities, stiffnesses and e33 moved by 0.2% at most, and the shears' e by under 2%, but the one k-point splits tetragonal HfO2's two equal principal values by up to 6%.", "In 16 polar cells VASP, along our DFT code's patterns of shifts, differed on average by 2.9% in the ions' part of ε33, 3.7% in e33 and 0.6% in C33.", "In 3 doped hafnias, the standard deviation between two or three quasi-random arrangements was 0 to 2% in the monoclinic phase's mean static permittivity, 1 to 5% in the polar one's, 18 to 39% in the tetragonal one's and 7 to 43% in e33.", "In 5 doped zirconias, the standard deviation between two or three quasi-random arrangements was 0 to 1% in the monoclinic phase's mean static permittivity, 1 to 10% in the polar one's, 2 to 7% in the tetragonal one's and 3 to 32% in e33."], "doubts": ["Some of these results are doubtful; see the notes after them."], "phases": {"polar orthorhombic (Pca2₁)": {"mean_static_permittivity": {"r²SCAN+rVV10": 26.8, "r²SCAN": 27.8, "PBEsol": 27.9, "LDA": 26.4, "HSE06": 26.8}, "static_permittivity_11_22_33": {"r²SCAN+rVV10": [19.7, 29.1, 31.6], "r²SCAN": [20.2, 30.8, 32.4], "PBEsol": [20.8, 30.5, 32.2], "LDA": [19.8, 28.4, 31.1], "HSE06": [19.8, 29.4, 31.2]}, "mean_optical_permittivity": {"r²SCAN+rVV10": 4.92, "r²SCAN": 4.89, "PBEsol": 5.37, "LDA": 5.36, "HSE06": 4.56}, "e33_C_per_m2": {"r²SCAN+rVV10": -1.63, "r²SCAN": -1.6, "PBEsol": -1.58, "LDA": -1.65, "HSE06": -1.73}, "e31_C_per_m2": {"r²SCAN+rVV10": -1.64, "r²SCAN": -1.98, "PBEsol": -1.63, "LDA": -1.15, "HSE06": -2.32}, "e32_C_per_m2": {"r²SCAN+rVV10": -1.65, "r²SCAN": -1.64, "PBEsol": -1.65, "LDA": -1.63, "HSE06": -1.71}, "e15_C_per_m2": {"r²SCAN+rVV10": -0.3, "r²SCAN": -0.37, "PBEsol": -0.3, "LDA": -0.17, "HSE06": -0.44}, "e24_C_per_m2": {"r²SCAN+rVV10": 0.83, "r²SCAN": 0.79, "PBEsol": 0.86, "LDA": 0.98, "HSE06": 0.59}, "d33_pm_per_V": {"r²SCAN+rVV10": -2.8, "r²SCAN": -2.9, "PBEsol": -2.6, "LDA": -3.0, "HSE06": -7.7}, "d31_pm_per_V": {"r²SCAN+rVV10": -4.0, "r²SCAN": -6.5, "PBEsol": -4.1, "LDA": -1.4, "HSE06": -15.6}, "d32_pm_per_V": {"r²SCAN+rVV10": -2.3, "r²SCAN": -1.7, "PBEsol": -2.4, "LDA": -2.7, "HSE06": -0.3}, "d15_pm_per_V": {"r²SCAN+rVV10": -8.7, "r²SCAN": -19.7, "PBEsol": -9.4, "LDA": -3.8, "HSE06": -122.8}, "d24_pm_per_V": {"r²SCAN+rVV10": 11.1, "r²SCAN": 11.1, "PBEsol": 12.2, "LDA": 13.6, "HSE06": 7.8}, "d33f_pm_per_V": {"r²SCAN+rVV10": -4.56, "r²SCAN": -4.85, "PBEsol": -4.53, "LDA": -4.39, "HSE06": -9.09}, "C11_C22_C33_GPa": {"r²SCAN+rVV10": [302, 368, 377], "r²SCAN": [272, 359, 369], "PBEsol": [294, 351, 361], "LDA": [332, 370, 379], "HSE06": [251, 361, 367]}, "C23_C13_C12_GPa": {"r²SCAN+rVV10": [130, 98, 118], "r²SCAN": [125, 82, 104], "PBEsol": [125, 97, 115], "LDA": [133, 117, 132], "HSE06": [119, 64, 94]}, "C44_C55_C66_GPa": {"r²SCAN+rVV10": [77, 34, 86], "r²SCAN": [76, 19, 79], "PBEsol": [72, 33, 85], "LDA": [74, 43, 94], "HSE06": [78, 5, 80]}, "Hill_bulk_and_shear_moduli_GPa": {"r²SCAN+rVV10": [191, 77], "r²SCAN": [176, 65], "PBEsol": [184, 74], "LDA": [203, 82], "HSE06": [158, 47]}, "gap_eV": {"r²SCAN+rVV10": 4.29, "r²SCAN": 4.33, "PBEsol": 3.78, "LDA": 3.77, "HSE06": 5.51}, "lattice_constants_A": {"r²SCAN+rVV10": [5.306, 5.049, 5.061], "r²SCAN": [5.328, 5.06, 5.074], "PBEsol": [5.29, 5.038, 5.049], "LDA": [5.237, 5.004, 5.011], "HSE06": [5.318, 5.044, 5.061]}, "what_explains_them_in_r²SCAN+rVV10": {"volume_per_cation_site_A3": 33.89, "density_g_per_cm3": 5.844, "by_element": {"Si": {"coordination": 4.8, "bond_A": 1.736, "bader_charge_e": 3.3, "mean_born_charge_e": 4.16, "shift_against_O_pm_per_MV_per_cm": 0.5, "shift_against_O_pm_per_percent_of_strain": 0.49}, "Zr": {"coordination": 6.4, "bond_A": 2.131, "bader_charge_e": 2.69, "mean_born_charge_e": 5.34, "shift_against_O_pm_per_MV_per_cm": 1.18, "shift_against_O_pm_per_percent_of_strain": -1.23}, "O": {"coordination": 3.0, "bond_A": 2.084, "bader_charge_e": -1.36, "mean_born_charge_e": -2.63}}, "largest_shear_stress_that_the_held_shape_leaves_GPa": 0.8, "anions'_mean_polar_shift_A": 0.215, "effective_polar_frequency_per_cm": 292, "ions'_part_of_the_permittivity_33": {"linear": 26.7, "between fields of ±1 MV/cm": 26.8}, "with_the_ions_clamped": {"e33_C_per_m2": 0.53, "C33_GPa": 444}, "ions'_part_of_e33_C_per_m2": {"linear": -2.16, "between strains of ±0.5%": -2.16}}}, "tetragonal (P4₂/nmc)": {"mean_static_permittivity": {"r²SCAN+rVV10": 41.5, "r²SCAN": 48.2, "PBEsol": 45.1, "LDA": 34.1, "HSE06": 49.6}, "static_permittivity's_principal_values": {"r²SCAN+rVV10": [20.0, 44.4, 60.2], "r²SCAN": [20.0, 49.6, 75.1], "PBEsol": [21.5, 46.1, 67.6], "LDA": [25.8, 36.0, 40.6], "HSE06": [20.2, 47.1, 81.4]}, "mean_optical_permittivity": {"r²SCAN+rVV10": 4.98, "r²SCAN": 4.95, "PBEsol": 5.44, "LDA": 5.46, "HSE06": 4.63}, "Hill_bulk_and_shear_moduli_GPa": {"r²SCAN+rVV10": [196, 53]}, "gap_eV": {"r²SCAN+rVV10": 4.56, "r²SCAN": 4.57, "PBEsol": 4.04, "LDA": 4.08, "HSE06": 5.75}, "lattice_constants_A": {"r²SCAN+rVV10": [5.207, 5.07, 5.062], "r²SCAN": [5.232, 5.082, 5.071], "PBEsol": [5.187, 5.059, 5.051], "LDA": [5.084, 5.014, 5.039], "HSE06": [5.21, 5.067, 5.054]}, "share_of_Hf_and_Zr_with_eight_bonds_of_those_that_vacancies_allow": {"r²SCAN+rVV10": 0.8, "r²SCAN": 0.73, "PBEsol": 0.8, "LDA": 1.0, "HSE06": 0.73}, "what_explains_them_in_r²SCAN+rVV10": {"volume_per_cation_site_A3": 33.41, "density_g_per_cm3": 5.928, "by_element": {"Si": {"coordination": 4.0, "bond_A": 1.676, "bader_charge_e": 3.3, "mean_born_charge_e": 3.87, "shift_against_O_pm_per_MV_per_cm": 0.32}, "Zr": {"coordination": 6.5, "bond_A": 2.14, "bader_charge_e": 2.7, "mean_born_charge_e": 5.4, "shift_against_O_pm_per_MV_per_cm": 1.78}, "O": {"coordination": 3.0, "bond_A": 2.08, "bader_charge_e": -1.37, "mean_born_charge_e": -2.65}}, "largest_shear_stress_that_the_held_shape_leaves_GPa": 1.2, "anions'_mean_tetragonal_shift_along_a_b_c_A": [0.3, 0.0, 0.09], "effective_polar_frequency_per_cm": 227, "ions'_part_of_the_permittivity_33": {"linear": 41.7, "between fields of ±1 MV/cm": 41.6}}}, "monoclinic (P2₁/c)": {"mean_static_permittivity": {"r²SCAN+rVV10": 18.7, "r²SCAN": 19.1, "PBEsol": 19.5, "LDA": 18.5, "HSE06": 18.4}, "static_permittivity's_principal_values": {"r²SCAN+rVV10": [16.0, 19.0, 21.0], "r²SCAN": [16.3, 19.5, 21.4], "PBEsol": [16.8, 19.8, 21.8], "LDA": [16.0, 18.8, 20.6], "HSE06": [16.0, 18.8, 20.6]}, "mean_optical_permittivity": {"r²SCAN+rVV10": 4.75, "r²SCAN": 4.73, "PBEsol": 5.17, "LDA": 5.16, "HSE06": 4.41}, "Hill_bulk_and_shear_moduli_GPa": {"r²SCAN+rVV10": [200, 87]}, "gap_eV": {"r²SCAN+rVV10": 4.29, "r²SCAN": 4.29, "PBEsol": 3.71, "LDA": 3.7, "HSE06": 5.44}, "lattice_constants_A": {"r²SCAN+rVV10": [5.364, 5.173, 5.14], "r²SCAN": [5.379, 5.188, 5.151], "PBEsol": [5.345, 5.159, 5.142], "LDA": [5.298, 5.118, 5.107], "HSE06": [5.361, 5.179, 5.135]}, "what_explains_them_in_r²SCAN+rVV10": {"angles_deg": [90.0, 90.0, 100.1], "volume_per_cation_site_A3": 35.1, "density_g_per_cm3": 5.643, "by_element": {"Si": {"coordination": 4.0, "bond_A": 1.667, "bader_charge_e": 3.29, "mean_born_charge_e": 3.88, "shift_against_O_pm_per_MV_per_cm": 0.23}, "Zr": {"coordination": 6.5, "bond_A": 2.133, "bader_charge_e": 2.68, "mean_born_charge_e": 5.27, "shift_against_O_pm_per_MV_per_cm": 0.56}, "O": {"coordination": 3.1, "bond_A": 2.077, "bader_charge_e": -1.36, "mean_born_charge_e": -2.59}}, "effective_polar_frequency_per_cm": 358, "ions'_part_of_the_permittivity_33": {"linear": 14.2, "between fields of ±1 MV/cm": 14.2}}}}, "changes": {"from": "ZrO2, stress-free", "the polar phase's mean static permittivity": {"r²SCAN+rVV10": 1.8, "r²SCAN": 2.0, "PBEsol": 1.5, "LDA": 1.9, "HSE06": 2.0, "methods_agree_on_the_sign": "yes"}, "the polar phase's e33, in C/m²": {"r²SCAN+rVV10": 0.03, "r²SCAN": -0.12, "PBEsol": -0.02, "LDA": 0.13, "HSE06": -0.32, "methods_agree_on_the_sign": "no"}, "the polar phase's d33 with its plane clamped, in pm/V": {"r²SCAN+rVV10": -0.13, "r²SCAN": -0.95, "PBEsol": -0.24, "LDA": 0.37, "HSE06": -5.53, "methods_agree_on_the_sign": "no"}, "the tetragonal phase's mean static permittivity": {"r²SCAN+rVV10": -7.2, "r²SCAN": -8.6, "PBEsol": -6.4, "LDA": -6.1, "HSE06": -2.7, "methods_agree_on_the_sign": "yes"}, "the monoclinic phase's mean static permittivity": {"r²SCAN+rVV10": -1.1, "r²SCAN": -1.0, "PBEsol": -1.1, "LDA": -1.0, "HSE06": -0.8, "methods_agree_on_the_sign": "yes"}}, "r²SCAN+rVV10_structure_of_the_polar_phase": {"cell_A": [[10.612, 0.0, 0.0], [0.0, 10.097, 0.0], [0.0, 0.0, 10.121]], "fractional_positions": {"Si": "0.9488 0.0437 0.0245; 0.7848 0.5039 0.7368", "Zr": "0.9883 0.9875 0.4941; 0.0158 0.7639 0.7562; 0.0185 0.7616 0.2364; 0.9779 0.4920 0.9890; 0.9927 0.4964 0.5039; 0.0106 0.2340 0.7374; 0.0147 0.2601 0.2551; 0.7637 0.9852 0.7562; 0.7611 0.9989 0.2510; 0.7327 0.7379 0.9819; 0.7400 0.7564 0.4974; 0.7723 0.4930 0.2584; 0.7233 0.2725 0.0000; 0.7427 0.2674 0.5204; 0.4979 0.9931 0.9977; 0.4891 0.9909 0.5030; 0.5127 0.7447 0.7462; 0.5210 0.7554 0.2472; 0.4738 0.4882 0.0056; 0.4857 0.4973 0.5007; 0.5100 0.2518 0.7515; 0.5202 0.2605 0.2619; 0.2655 0.9821 0.7574; 0.2724 0.9916 0.2466; 0.2375 0.7544 0.9950; 0.2353 0.7586 0.4969; 0.2577 0.4891 0.7462; 0.2624 0.4877 0.2507; 0.2274 0.2482 0.9971; 0.2437 0.2516 0.4982", "O": "0.8550 0.8419 0.8628; 0.8883 0.8606 0.6168; 0.8623 0.8584 0.3623; 0.9263 0.9050 0.1084; 0.9201 0.5896 0.8118; 0.8139 0.5914 0.5871; 0.9315 0.5996 0.3357; 0.8259 0.6066 0.0906; 0.8168 0.3935 0.8712; 0.8940 0.3758 0.6404; 0.8697 0.3574 0.3830; 0.8865 0.3615 0.1225; 0.9307 0.0855 0.8664; 0.8444 0.1168 0.6160; 0.9278 0.0985 0.3343; 0.8196 0.1132 0.0855; 0.6110 0.8742 0.8685; 0.6429 0.8944 0.6206; 0.6148 0.8942 0.3703; 0.6606 0.8809 0.1173; 0.6832 0.6206 0.8117; 0.5681 0.6639 0.5653; 0.6823 0.6545 0.3261; 0.5663 0.6534 0.0672; 0.5760 0.3598 0.8995; 0.6606 0.4019 0.6579; 0.6207 0.3935 0.3932; 0.6348 0.3984 0.1380; 0.6743 0.1382 0.8455; 0.5822 0.1579 0.5834; 0.6850 0.1576 0.3437; 0.5758 0.1467 0.0990; 0.3690 0.8494 0.8755; 0.3891 0.8553 0.6259; 0.3673 0.8569 0.3752; 0.4089 0.8665 0.1256; 0.4247 0.5877 0.8250; 0.3193 0.5943 0.5760; 0.4324 0.5912 0.3225; 0.3142 0.5898 0.0797; 0.3393 0.3583 0.8756; 0.3947 0.3593 0.6253; 0.3671 0.3603 0.3779; 0.3850 0.3492 0.1292; 0.4287 0.0899 0.8296; 0.3277 0.0934 0.5814; 0.4315 0.0985 0.3354; 0.3200 0.0882 0.0691; 0.1224 0.8846 0.8756; 0.1376 0.8919 0.6244; 0.1140 0.8922 0.3744; 0.1675 0.8634 0.1407; 0.1676 0.6402 0.8321; 0.0724 0.6565 0.5819; 0.1779 0.6525 0.3282; 0.0645 0.6514 0.0705; 0.0843 0.3698 0.8726; 0.1410 0.3814 0.6230; 0.1158 0.3920 0.3754; 0.1346 0.3831 0.1226; 0.1773 0.1499 0.8179; 0.0777 0.1507 0.5673; 0.1833 0.1579 0.3203; 0.0631 0.1354 0.0814"}}, "notes_on_the_results": {"doubts": ["In r²SCAN and HSE06 the polar cell lies 26 to 27% of the way from the pure phase to the tetragonal phase, so its piezoelectric constants can be far from an undistorted one's.", "The polar phase's softest strain has a modulus of 32 GPa in r²SCAN+rVV10, 18 GPa in r²SCAN, 30 GPa in PBEsol, 38 GPa in LDA and 4 GPa in HSE06, so the constants d that involve it are uncertain.", "In r²SCAN and HSE06 the tetragonal cell has distorted with the cell's own period, and only 73% of the Hf and Zr that could have eight bonds keep them. That can halve its permittivity. The other methods are in a less distorted form."]}, "run_times": ["one phase's search with PET-MAD, and its r²SCAN+rVV10 relaxations in our DFT code, 6 runs (96 atoms): 314 to 563 s each on 4 vCPUs (AMD EPYC).", "r²SCAN+rVV10 relaxations and responses to fields and strains, for 3 phases, in our DFT code (96 atoms): 3,204 s on 8 vCPUs (AMD EPYC).", "the phases relaxed again in r²SCAN, in our DFT code, with steps from PET-MAD (96 atoms): 172 s on 4 vCPUs (AMD EPYC).", "r²SCAN relaxations and responses to fields and strains, for 3 phases, in our DFT code (96 atoms): 1,819 s on 8 vCPUs (AMD EPYC).", "the phases relaxed again in PBEsol, in our DFT code, with steps from PET-MAD (96 atoms): 140 s on 4 vCPUs (AMD EPYC).", "PBEsol relaxations and responses to fields and strains, for 3 phases, in our DFT code (96 atoms): 1,239 s on 8 vCPUs (AMD EPYC).", "the phases relaxed again in LDA, in our DFT code, with steps from PET-MAD (96 atoms): 203 s on 4 vCPUs (AMD EPYC).", "LDA relaxations and responses to fields and strains, for 3 phases, in our DFT code (96 atoms): 1,081 s on 8 vCPUs (AMD EPYC).", "HSE06 relaxations and responses to fields and strains, for 3 phases, in our DFT code (96 atoms): 353 s on one H200."]}